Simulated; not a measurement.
{"series": "Mo adatoms at steps of Zr", "what_changes": "the step", "about": "These values are gathered from the members' own records, and the series may have further members that aren't given here. A pair of members is compared in the methods that have both. The methods disagree on it if two put it in opposite orders, each by more than any stated margin, and it's otherwise too close to tell if one is within that margin. Signs are counted likewise. A percentage is null where the mean size is within the margin. Agreement between methods doesn't show that they're right.", "quantities": [{"quantity": "adsorption energy at the step's foot, in eV", "methods_and_checks": ["Plane-wave PAW in the DFT code. Sites and paths were searched on a learned potential that was corrected to each member's first method, and were converged in every semilocal one, while any hybrid's values are single points. The steps lie only four to six rows apart, and wider terraces weren't tried. That, the slab's thinness and its k-mesh can each move a small value by a large part of itself. An adsorption energy is from the clean slab and the free atom, and is negative where the atom binds. Against 26 measured adsorption energies of metal atoms, nearly all on metals, r²SCAN+rVV10's median error is 26% (0.53 eV; always guessing the measured median gives 15%), and it binds too strongly in 21. That misses our mark of 10%."], "members": [{"member": "a B step (with a triangular microfacet) of Zr(0001)", "note": "Its own record lists a doubt, and the adatom is only metastable on the surface.", "PBEsol": -6.257, "r²SCAN+rVV10": -5.015, "RPBE": -4.925}, {"member": "an A step (with a square microfacet) of Zr(0001)", "note": "Its own record lists a doubt.", "PBEsol": -6.419, "r²SCAN+rVV10": -5.149, "RPBE": -5.058}], "agreement": {"margin": 0.02, "all methods": {"on_each_member's_sign": {"agree": 2, "disagree": 0}, "on_each_pair's_order": {"agree": 1, "disagree": 0}}, "r²SCAN+rVV10 against PBEsol": {"on_each_member's_sign": {"agree": 2, "disagree": 0}, "on_each_pair's_order": {"agree": 1, "disagree": 0}, "mean_difference": 1.26, "mean_absolute_difference_as_percent_of_the_mean_size": 19.8, "mean_absolute_difference_in_changes_between_members_as_percent_of_their_mean_size": 17.3}, "RPBE against PBEsol": {"on_each_member's_sign": {"agree": 2, "disagree": 0}, "on_each_pair's_order": {"agree": 1, "disagree": 0}, "mean_difference": 1.35, "mean_absolute_difference_as_percent_of_the_mean_size": 21.2, "mean_absolute_difference_in_changes_between_members_as_percent_of_their_mean_size": 17.9}}}]}